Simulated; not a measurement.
{"formula": "CaGa2I6", "space_group": "R3", "property": "band gap", "method": {"name": "HSE06, without phonons or spin–orbit coupling, but for the values that name the coupling", "program": "dft", "known_error": "In our tests on 31 oxides and halides of Zn, Cd, Ga, In, Ge, Sn or Sb, HSE06's gap was nearly always narrower than the measured one, by 0.55 eV on average."}, "notes": ["HSE06's band edges were sought on its k-mesh, at points where the ground state's bands lie at or near their edges, and where its own levels pointed to a narrower gap. So a place that symmetry doesn't fix is usually taken from those bands, and is only rough.", "The change that spin–orbit coupling makes to the gap is from HSE06 made self-consistent with it.", "Coordinates of k are in the reciprocal axes of the conventional cell."], "structure": {"cell": {"a": 7.349, "c": 22.925}, "sites": [["Ca", "3a", 0, 0, 0], ["Ga", "3a", 0, 0, 0.281], ["Ga", "3a", 0, 0, 0.3847], ["I", "9b", 0.004, 0.3395, 0.7565], ["I", "9b", 0.0053, 0.6647, 0.5764]], "relaxed_in": "r²SCAN+rVV10", "starting_structure": "a calculated one from the Open Quantum Materials Database"}, "values": {"band_gap_eV": 3.32, "gap_type": "indirect", "valence_top_at": "zone-boundary point k = (0, 0.5, 1)", "conduction_bottom_at": "near k = (0.67, −0.33, 0.28)", "least_direct_gap_eV": 3.44, "least_direct_gap_at": "near k = (0.24, 0.37, 0.95)", "band_gap_with_spin_orbit_eV": 3.22, "least_direct_gap_with_spin_orbit_eV": 3.32}, "ground_state": {"method": "r²SCAN+rVV10", "program": "dft", "energy_above_hull_meV_per_atom": 0, "band_gap_eV": 2.79, "band_gap_with_spin_orbit_eV": 2.7, "magnetic_order": "none"}, "notes_on_the_results": {"notes": ["At their nearest, the two edges' k-points lie 0.29 Å⁻¹ apart."]}, "run_times": {"this_property": ["HSE06 single point with band energies, 2 runs (9 atoms): 25 s (16 k-points, bands at 2 k-points) and 40 s (25 k-points, bands at 6 k-points) on 16 vCPUs (AMD EPYC).", "HSE06+SOC single point with band energies (9 atoms, 16 k-points, bands at 2 k-points): 2.9 min on 32 vCPUs (Intel Xeon).", "Together these used 1.8 vCPU-hours."]}}